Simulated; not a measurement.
{"series": "Cd on Zn's site in different crystals", "what_changes": "the host, in order of its band gap", "about": "These values are gathered from the members' own records, and the series may have further members that aren't given here. A pair of members is compared in the methods that have both. The methods disagree on it if two put it in opposite orders, each by more than any stated margin, and it's otherwise too close to tell if one is within that margin. Signs are counted likewise. A percentage is null where the mean size is within the margin. Agreement between methods doesn't show that they're right.", "quantities": [{"quantity": "the donor level, at which it stops being positive, in eV below the conduction-band bottom", "methods_and_checks": ["Each member is one guest atom in a supercell at one k-point, corrected for the cell's size, and usually by a larger cell in r²SCAN, which in narrow gaps has four. With VASP its structures were searched for in PBEsol and relaxed in r²SCAN, with rVV10 where that is named. The hybrids HSE06 and DD-RSH-CAM, in our DFT code, start mainly from those and from each other's, and r²SCAN's levels are set against HSE06's band edges, so the three aren't independent. Spin–orbit coupling is left out. Where an element has several sites, members may be on different ones. A value that isn't settled is left out, and the members' own records have further doubts. On 104 measured levels r²SCAN was 14% of the gap off on average, which passed our mark. It missed on 3d metals on a site and in Ge. On 105 measured levels HSE06 was 13% of the gap off on average, which passed our mark. It missed on 3d metals on a site, on interstitials and in Ge. On 98 measured levels DD-RSH-CAM was 16% of the gap off on average, which passed our mark. It missed on 3d metals on a site, on interstitials, in Ge, on single acceptors, on interstitial hydrogen and on 3d metals. The tests of the method as it's run here weren't blind: the calculation, and our rules for which values count, were refined after results on those cases had been seen, though nothing was fitted to them. In earlier blind tests against measurement, all three passed our mark on hydrogen and missed it on single donors, and r²SCAN passed it on 3d metals and missed it on single acceptors. A level in the gap is never negative, so the tally of signs says nothing here."], "members": [{"member": "ZnO (P6_3mc)", "note": "None was found in r²SCAN and HSE06. None is counted, though there may be one, in DD-RSH-CAM."}, {"member": "ZnTe (F-43m)", "note": "None was found in each method."}, {"member": "ZnSe (F-43m)", "note": "None was found in each method."}, {"member": "MgZn7Se8 (F-43m)", "note": "None was found in each method."}, {"member": "Zn2SnO4 (P4_122)", "note": "None was found in r²SCAN. It isn't settled in HSE06 and DD-RSH-CAM."}, {"member": "MgZn3Se4 (P-43m)", "note": "None was found in each method."}, {"member": "Zn4SeS3 (P-43m)", "note": "None is counted, though there may be one, in each method."}, {"member": "MgZnSe2 (P-4m2)", "note": "It is (+2/0) in DD-RSH-CAM. None was found in r²SCAN+rVV10 and HSE06.", "DD-RSH-CAM": 3.68}, {"member": "MgZnO2 (Pmc2_1)", "note": "None was found in HSE06. None is counted, though there may be one, in r²SCAN. It has no larger supercell.", "DD-RSH-CAM": 4.59}, {"member": "ZnS (F-43m)", "note": "None was found in each method."}]}, {"quantity": "formation energy from the elements at 0 K, with the Fermi level in mid-gap, in eV", "methods_and_checks": ["The guest comes from its element at 0 K, and any atom that it replaces returns to its own, so no compound limits their chemical potentials. The Fermi level is in the middle of HSE06's gap, and each method has its own lowest charge there. The elements have r²SCAN's structures and magnetic orders in each method, but for weak moments and moves worth under 0.05 eV, and any change that r²SCAN found in a larger supercell is added in each. Unless it's noted otherwise, the r²SCAN and rev-vdW-DF2 values are VASP's, shifted by our DFT code's difference from it on single points in r²SCAN. The HSE06 value comes from the same code and supercells as its levels, with no dispersion forces. The rev-vdW-DF2 value comes from single points in VASP on r²SCAN's structures and spins, at each charge within 0.5 eV of the lowest in r²SCAN. HSE06's and rev-vdW-DF2's formation energies haven't been checked against measurements."], "members": [{"member": "ZnO (P6_3mc)", "r²SCAN": 1.11, "HSE06": 1.35, "rev-vdW-DF2": 1.21}, {"member": "ZnTe (F-43m)", "r²SCAN+rVV10": 0.14, "HSE06": 0.28, "rev-vdW-DF2": 0.26}, {"member": "ZnSe (F-43m)", "r²SCAN": 0.31, "HSE06": 0.44, "rev-vdW-DF2": 0.41}, {"member": "MgZn7Se8 (F-43m)", "r²SCAN": 0.24, "HSE06": 0.37, "rev-vdW-DF2": 0.37}, {"member": "Zn2SnO4 (P4_122)", "r²SCAN": 0.78, "rev-vdW-DF2": 0.95}, {"member": "MgZn3Se4 (P-43m)", "r²SCAN": 0.21, "HSE06": 0.34, "rev-vdW-DF2": 0.31}, {"member": "MgZnSe2 (P-4m2)", "r²SCAN+rVV10": 0.17, "HSE06": 0.32, "rev-vdW-DF2": 0.3}, {"member": "MgZnO2 (Pmc2_1)", "note": "It has no larger supercell.", "r²SCAN": 1.15, "HSE06": 1.34, "rev-vdW-DF2": 1.23}, {"member": "ZnS (F-43m)", "r²SCAN": 0.52, "HSE06": 0.65, "rev-vdW-DF2": 0.59}], "agreement": {"margin": 0.1, "all methods": {"on_each_member's_sign": {"agree": 9, "disagree": 0}, "on_each_pair's_order": {"agree": 25, "disagree": 0, "too_close_to_tell": 9}}, "HSE06 against rev-vdW-DF2": {"on_each_member's_sign": {"agree": 8, "disagree": 0}, "on_each_pair's_order": {"agree": 19, "disagree": 0, "too_close_to_tell": 9}, "mean_difference": 0.0513, "mean_absolute_difference_as_percent_of_the_mean_size": 8.8, "mean_absolute_difference_in_changes_between_members_as_percent_of_their_mean_size": 12.7}, "r²SCAN against rev-vdW-DF2": {"on_each_member's_sign": {"agree": 7, "disagree": 0}, "on_each_pair's_order": {"agree": 17, "disagree": 0, "too_close_to_tell": 4}, "mean_difference": -0.107, "mean_absolute_difference_as_percent_of_the_mean_size": 14.8, "mean_absolute_difference_in_changes_between_members_as_percent_of_their_mean_size": 8.0}, "r²SCAN+rVV10 against rev-vdW-DF2": {"on_each_member's_sign": {"agree": 2, "disagree": 0}, "on_each_pair's_order": {"agree": 0, "disagree": 0, "too_close_to_tell": 1}, "mean_difference": -0.125, "mean_absolute_difference_as_percent_of_the_mean_size": 44.6, "mean_absolute_difference_in_changes_between_members_as_percent_of_their_mean_size": null}}}]}